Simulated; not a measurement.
{"property": "migration barrier, by several methods", "host": "SnO", "host_structure": "tetragonal", "defect": "interstitial Cl", "charge": 1, "unpaired_electrons": 0, "definition": "The highest point of the lowest path that was found on which the guest can travel without end in at least one direction, counted from the defect's lowest form (a form is a relaxed local minimum), at a fixed charge and spin. As for diffusion in equilibrium, the path needn't pass through that form, though a guest that starts there has to get out of it first. The guest may take a host atom's site while that atom stays beside it (within 3.3 Å for the lowest form, unless the path has a lower one, and about 4.7 Å on the way, or 0.3 Å more in the larger cell). It leaves out the energy to form the defect, and any trapping at others. That path is r²SCAN's, for travel within the (0 0 1) plane. A rough first look in r²SCAN tried the charges +1 and −1. This one was taken as the lowest of those over part of the gap. It needn't be the stable one at a given Fermi level.", "in_every_method": "The structures are r²SCAN's, in fixed supercells on the host's r²SCAN lattice, and the other methods' values are at those. A method shares the doubts of those that it builds on. There is no zero-point, thermal or spin–orbit term, and the two functionals have no added dispersion term. The values are for supercells with no spin polarisation, and a state with opposite moments on two parts of the defect can be lower. A charged cell has a uniform background, and no correction, which would nearly cancel in a barrier.", "check_against_measurements": "The only measured barriers of interstitials in oxides were of H, Li and He in TiO₂, SnO₂ and In₂O₃. The methods agreed far better with each other than with those. The search can miss a lower form or path, which no later method would mend, and a measured barrier can include trapping or be along a harder direction.", "methods": [{"method": "r²SCAN", "program": "dft", "how": "Plane-wave PAW DFT, on the host's r²SCAN lattice, with the supercell fixed and all atoms free. Forms were relaxed from many starts and joined by climbing-image elastic bands, in r²SCAN at 420 eV, in 64 sites with one mean-value k-point. The search then went on from its low forms and hops in 216 sites with one mean-value k-point. In all it took 55 relaxations and 28 bands in r²SCAN. r²SCAN's barrier is from single points on the deciding structures, at 520 eV with 2×2×2 k-points. Those runs were made earlier, and aren't among the times below.", "known_error": "It missed 5 measured barriers in oxides by 0.42 eV on average (at worst 1.16 too low).", "barrier_eV": 1.03}, {"method": "HSE06", "program": "dft", "how": "r²SCAN's value, plus the change from r²SCAN to HSE06 in self-consistent single points, in 64 sites at 520 eV with one mean-value k-point.", "known_error": "It missed 5 measured barriers in oxides by 0.44 eV on average (at worst 1.17 too low).", "barrier_eV": 1.21}, {"method": "RPA+ on r²SCAN's orbitals", "program": "dft", "how": "r²SCAN's value, plus the change from r²SCAN to exact exchange with random-phase correlation and a local short-range correction, evaluated once on r²SCAN's orbitals. That is for the whole cell of 64 sites at 500 eV, without the cores' correlation, at the one k-point (½, ½, 0).", "known_error": "It missed 5 measured barriers in oxides by 0.47 eV on average (at worst 1.16 too low). Another k-point moved its change by up to 0.24 eV in a test with a small gap, and by 0.03 or less in four others.", "barrier_eV": 1.22, "each_run_with_its_scf": ["17.8 minutes on 32 vCPUs, with 20 GiB", "20.7 minutes on 32 vCPUs, with 20 GiB"]}, {"method": "RPA+ on HSE06's orbitals", "program": "dft", "how": "HSE06's value, plus the change from HSE06 to exact exchange with random-phase correlation and a local short-range correction, evaluated once on HSE06's orbitals. That is for the whole cell of 64 sites at 500 eV, without the cores' correlation, at the one k-point (½, ½, 0).", "known_error": "It missed 5 measured barriers in oxides by 0.47 eV on average (at worst 1.16 too low). Other k-points moved its change by up to 0.05 eV in five hops in Si and Ge.", "barrier_eV": 1.22, "each_run_with_its_scf": ["21.7 minutes on 32 vCPUs, with 31 GiB", "22.7 minutes on 32 vCPUs, with 31 GiB"]}, {"method": "CCSD(T) embedded in RPA+", "program": "dft", "how": "The value in RPA+ on HSE06's orbitals, plus the change when coupled cluster with singles, doubles and perturbative triples replaces it for 62 electrons on and around 1 Cl, 2 Sn and 4 O, in the same cell and at the same k-point. It keeps about 8 to 11 virtual natural orbitals for each occupied one, with an MP2 correction for more. The rest of the crystal stays in RPA+.", "known_error": "It missed 5 measured barriers in oxides by 0.46 eV on average (at worst 1.13 too low). A larger region or more virtual orbitals moved it by up to 0.03 eV in five simple closed-shell hops.", "barrier_eV": 1.23, "each_run_with_its_scf_and_rpa": ["60.0 minutes on 32 vCPUs, with 42 GiB", "66.3 minutes on 32 vCPUs, with 39 GiB"]}], "warnings_in_those_runs": {"correlation_precision": "With these settings, the correlated method runs partly below double precision."}, "structures": {"about": "r²SCAN's places in the smaller cell, in Å, of the atoms near the change, at the minimum and then at the saddle, where like atoms are paired by nearness. The saddle needn't lie beside the minimum, so the arrows needn't show a single hop, and an atom's periodic image may be nearer to the guest than the place that is shown. A star marks CCSD(T)'s region.", "unit_cell_ang": [[3.808, 0.0, 0.0], [0.0, 3.808, 0.0], [0.0, 0.0, 4.94]], "supercell_ang": [[-7.615, 7.615, 0.0], [-7.615, -7.615, 0.0], [7.615, 0.0, 9.879]], "atoms": ["Cl* 0.00 0.00 0.00 → -0.93 0.93 0.02", "Sn* 0.00 -0.01 2.32 → 0.23 -0.25 1.86", "Sn* -1.96 1.95 -1.32 → -2.10 2.10 -1.81", "O* 0.00 1.94 2.81 → 0.18 1.72 2.69", "O* -1.93 -0.01 -2.43 → -2.06 0.13 -2.65", "O* 0.00 1.93 -2.43 → -0.14 2.06 -2.65", "O* -1.94 -0.02 2.81 → -1.73 -0.21 2.69", "Sn 1.96 1.95 -1.32 → 1.87 1.95 -1.37", "Sn -1.95 -1.97 -1.32 → -1.95 -1.89 -1.36", "Sn 1.96 -1.97 -1.32 → 1.76 -1.78 -1.32", "O 1.93 -0.01 -2.43 → 1.78 0.11 -2.54", "O 0.00 -1.93 -2.44 → -0.11 -1.80 -2.55", "Sn 0.00 3.76 1.43 → 0.08 3.74 1.41", "Sn -3.77 -0.01 1.42 → -3.74 -0.10 1.41"]}, "run_times": ["r²SCAN single point, in the DFT code, 2 runs (65 atoms): 11 s each on 16 vCPUs (AMD EPYC).", "HSE06 single point, in the DFT code, 2 runs (65 atoms): 47 to 50 s each on 16 vCPUs (AMD EPYC).", "RPA+ single point on r²SCAN's orbitals, in the DFT code, 2 runs (65 atoms): 1,070 to 1,242 s each on 32 vCPUs (AMD EPYC).", "RPA+ single point on HSE06's orbitals, in the DFT code, 2 runs (65 atoms): 1,306 to 1,362 s each on 32 vCPUs (AMD EPYC).", "CCSD(T) within RPA+ single point on HSE06's orbitals, in the DFT code, 2 runs (65 atoms): 3,602 to 3,980 s each on 32 vCPUs (AMD EPYC)."]}